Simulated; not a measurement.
{"what": "The passage of one K atom through monolayer 1H-WSe₂ with a vacancy of one W and three of its Se neighbours (cut from the upper face).", "series": ["Metals through monolayer 1H-WSe₂ with a vacancy of one W and three of its Se neighbours (cut from the upper face) (the metal changes)", "K through openings in monolayer 1H-WSe₂ (the opening changes)"], "method": "Plane-wave PAW DFT in our DFT code, with a smooth cutoff about 450 eV, Gaussian smearing of 0.01 eV, a dipole correction and a search for lower electronic states at each minimum and top. Structures, and every value that names no other method, are from r²SCAN+rVV10 on Γ alone, at its own lattice constant. The values of HSE06+rVV10, rev-vdW-DF2, RPBE are single points at those structures, and not their own minima or saddles. HSE06's rVV10 has our DFT code's own fitted damping. RPBE has no dispersion. Each value under energies includes the change that r²SCAN+rVV10 gave on a Γ-centred 3×3 k-mesh. The periodic cell is neutral, with one guest, and the sheet free-standing, with no substrate, metal film or field. Energies are static, with no zero-point or thermal terms, and with collinear spin and no spin–orbit coupling.", "search": "The learned potential PET-MAD-S 1.6 proposed the structures: it dropped the atom on up to ten spots of each face (or of one, where they're alike) and put it at 16 random places in the sheet, all within 2.5 Å of the defect's middle, and relaxed 13 ways through, of which 1 had its minima relaxed in DFT. The minima and tops given here were then relaxed in r²SCAN+rVV10, with every atom free and the cell fixed, the tops by a climbing elastic band. The atom was also dropped into the widest channel in r²SCAN+rVV10 itself. The path is the lowest over all those hops, which may be joined through copies by symmetry. Hops that looked far lower than the highest weren't climbed. No path was tried on which the atom stays behind in place of one of the sheet's, so a lower route may exist.", "lab_check": "The barriers are unchecked, as we found no measured one for a metal's passage through a known opening. Against related measurements, mostly on supported sheets or bulk crystals, r²SCAN+rVV10 missed two of our marks. Taking a top under the free atom's energy plus 0.3 eV as passable, it gave 4 of 5 reported outcomes (3 of them inferred with DFT's help), but not the only one that was blocked, Au at bilayer silica. For K on graphene it gave a binding 46% (0.46 eV) stronger, and a height just over 7% lower, than those on graphite, against marks of 25% and 7%. It met our marks on 6 bond lengths in graphene's holes (1.2% off on average; 4 are EXAFS fits of N-doped carbon powders) and on adatoms' sites and magnetism (5 of 6 right, but not Co's site).", "known_errors": "The search can miss a lower path or minimum. A second one, with other random starts and twice the effort, moved 5 of 58 random cases' barriers by over 0.1 eV: one down by 0.4 eV (53%), and four up by 8 to 14%. Another learned potential led DFT to a barrier over 0.1 eV lower in 2 of 27 (by 4 to 5%), and to such a deeper minimum in 1 of 28 (by 7% of its binding). Cells about twice as large moved 10 barriers by 0.05 eV on average (1.5% of their mean, but 45% of the smallest), and their binding energies by up to 7%, though the cases that depend most on the k-mesh weren't among them. In 4 cases VASP, on the same structures, differed by up to 0.02 eV in the barrier (at most 8%) and up to 0.13 eV in the binding energy (29% of that one).", "definitions": "A minimum counts if the guest has pulled none of the sheet's atoms from its place and lies within 3.3 Å of the defect's axis, or else only where no other was found. A landing is the lowest such one that an atom dropped from that side relaxed into, which can lie within the sheet, or at which the proposed paths stopped at over 2.2 Å from the middle on that side, if the way from there has the same top. A barrier is the path's top over that landing, so it leaves out the energy to get away again afterwards. The binding energy is the free atom's and the empty sheet's, less that of the deepest minimum that counts, which needn't lie on the path. A height is over the sheet's middle plane, as that lies about the atom. The solid metal is bcc K.", "empty_sheet": {"cell": "W26Se51", "unstrained_lattice_constant_A": 3.299, "faces_are_alike": false, "widest_straight_channel_radius_to_the_nuclei_A": 1.76, "cell_moment_muB": {"r²SCAN+rVV10": 0.0, "HSE06+rVV10": 0.0, "rev-vdW-DF2": 0.0, "RPBE": 0.0}, "highest_filled_and_lowest_empty_level_from_the_upper_vacuum_eV": {"r²SCAN+rVV10": [-5.17, -4.31], "HSE06+rVV10": [-5.39, -4.2]}, "about": "This is the lowest form that was found from starts near the plain cut. One whose atoms have hopped to other sites could be lower.", "largest_move_as_the_opening_relaxed_A": 2.64, "rebuilt": "Its lowest form that was found, which is used here, has moved one Se from a height of -1.7 to 0.9 Å."}, "free_atom_moment_muB": {"r²SCAN+rVV10": 1.0, "HSE06+rVV10": 1.0, "rev-vdW-DF2": 1.0, "RPBE": 1.0}, "energies": {"barrier_from_above_eV": {"r²SCAN+rVV10": 2.54, "HSE06+rVV10": 2.44, "rev-vdW-DF2": 2.39, "RPBE": 2.48}, "barrier_from_below_eV": {"r²SCAN+rVV10": 2.5, "HSE06+rVV10": 2.39, "rev-vdW-DF2": 2.36, "RPBE": 2.44}, "binding_energy_eV": {"r²SCAN+rVV10": 2.7, "HSE06+rVV10": 2.68, "rev-vdW-DF2": 2.37, "RPBE": 2.01}, "top_over_the_free_atom_eV": {"r²SCAN+rVV10": -0.16, "HSE06+rVV10": -0.24, "rev-vdW-DF2": 0.02, "RPBE": 0.47}, "deepest_minimum_over_the_solid_metal_eV": {"r²SCAN+rVV10": -1.78}, "top_over_the_solid_metal_eV": {"r²SCAN+rVV10": 0.76}, "deepest_minimum_over_an_adatom_on_the_perfect_sheet_eV": {"r²SCAN+rVV10": -1.48, "HSE06+rVV10": -1.54, "rev-vdW-DF2": -1.47, "RPBE": -1.55}, "top_over_an_adatom_on_the_perfect_sheet_eV": {"r²SCAN+rVV10": 1.06, "HSE06+rVV10": 0.91, "rev-vdW-DF2": 0.92, "RPBE": 0.93}}, "agreement": {"barrier_from_above": "The 4 functionals span 0.15 eV (6% of r²SCAN+rVV10's value), and agree on the sign.", "binding_energy": "The 4 functionals span 0.69 eV (26% of r²SCAN+rVV10's value), and agree on the sign.", "top_over_the_free_atom": "The 4 functionals span 0.71 eV (444% of r²SCAN+rVV10's value), and differ in sign."}, "rates": {"about": "log₁₀ of the passages a second of an atom at the upper landing, by Arrhenius's law with an assumed, and not calculated, attempt frequency of 10¹³ per second. It leaves out getting away on the far side, and the atom's leaving by easier ways.", "at_100_C": {"r²SCAN+rVV10": -21.3, "HSE06+rVV10": -20.0, "rev-vdW-DF2": -19.3, "RPBE": -20.5, "spread_in_decades": 2.0}, "at_400_C": {"r²SCAN+rVV10": -6.0, "HSE06+rVV10": -5.3, "rev-vdW-DF2": -4.9, "RPBE": -5.6, "spread_in_decades": 1.1}}, "landing_from_above": {"height_A": 3.11, "nearest_neighbours_A": {"Se": [3.36, 3.41, 3.44], "W": [3.7, 3.74]}, "guest_hirshfeld_moment_muB": 0.01, "guest_bader_charge_e": 0.87, "largest_move_of_a_sheet_atom_A": 0.39, "cell_moment_muB": {"r²SCAN+rVV10": 1.0, "HSE06+rVV10": 1.0, "rev-vdW-DF2": 1.0, "RPBE": 1.0}, "highest_filled_and_lowest_empty_level_from_the_upper_vacuum_eV": {"r²SCAN+rVV10": [-4.3, -3.89], "HSE06+rVV10": [-4.57, -3.8]}}, "landing_from_below": {"height_A": -3.28, "nearest_neighbours_A": {"Se": [3.42, 3.44, 3.46], "W": [3.7, 3.74]}, "guest_hirshfeld_moment_muB": 0.0, "guest_bader_charge_e": 0.87, "largest_move_of_a_sheet_atom_A": 0.38, "cell_moment_muB": {"r²SCAN+rVV10": 1.0, "HSE06+rVV10": 1.0, "rev-vdW-DF2": 1.0, "RPBE": 1.0}, "highest_filled_and_lowest_empty_level_from_the_upper_vacuum_eV": {"r²SCAN+rVV10": [-4.86, -4.51], "HSE06+rVV10": [-5.11, -4.41]}}, "top_of_the_path": {"height_A": -0.58, "nearest_neighbours_A": {"Se": [2.86, 2.86, 2.96], "W": [3.25, 3.25, 3.49, 3.5, 3.7, 3.7]}, "guest_hirshfeld_moment_muB": 0.02, "guest_bader_charge_e": 0.72, "largest_move_of_a_sheet_atom_A": 1.16, "cell_moment_muB": {"r²SCAN+rVV10": 1.0, "HSE06+rVV10": 1.0, "rev-vdW-DF2": 1.0, "RPBE": 1.0}, "highest_filled_and_lowest_empty_level_from_the_upper_vacuum_eV": {"r²SCAN+rVV10": [-4.94, -4.71], "HSE06+rVV10": [-5.16, -4.62]}, "energy_of_bending_the_sheet_alone_eV": 1.84}, "path": {"about": "From above to below, in r²SCAN+rVV10, without the finer mesh. Energies count from the landing from above, and the images' include the smearing's entropy.", "steps": [{"minimum_eV": 0.0, "height_A": 3.11, "nearest_neighbours_A": {"Se": [3.36, 3.41, 3.44], "W": [3.7, 3.74]}}, {"hop": "climbed", "top_eV": 2.53, "images_height_A": [3.11, 3.06, 2.62, 1.48, 0.56, -0.58, -1.9, -2.75, -3.28], "images_eV": [0.0, 0.22, 0.5, 1.12, 1.88, 2.53, 1.8, 0.68, 0.04], "images_cell_moment_muB": [1.0, 1.0, 1.0, 1.0, 1.0, 1.0, 1.0, 1.0, 1.0]}, {"minimum_eV": 0.04, "height_A": -3.28, "nearest_neighbours_A": {"Se": [3.42, 3.44, 3.46], "W": [3.7, 3.74]}}], "crosses_this_far_from_the_axis_A": 0.2}, "structures": {"about": "Cartesian positions in Å, from r²SCAN+rVV10, of the guest and of 24 of the sheet's atoms about its way.", "cell": [[14.846, 8.572, 0.0], [-14.846, 8.572, 0.0], [0.0, 0.0, 17.0]], "empty": ["W 3.30 0.01 -0.01", "Se 4.90 -0.91 1.67", "Se 4.91 -0.97 -1.68", "Se -3.05 1.76 1.53", "Se -3.29 1.90 -1.81", "Se 1.18 -0.68 0.91", "W -1.62 2.91 -0.21", "Se 0.07 1.68 -1.38", "Se -1.61 4.69 1.58", "W 1.68 2.93 -0.11", "Se 3.20 1.92 1.63", "Se 3.30 1.84 -1.72", "Se 1.62 4.75 1.62", "W -1.69 -2.92 -0.11", "Se -0.06 -3.73 1.63", "Se 0.05 -3.77 -1.72", "W 1.64 -2.86 -0.01", "Se 3.24 -3.79 1.67", "Se 3.29 -3.77 -1.68", "Se -3.30 -3.78 1.62", "Se -3.30 -3.86 -1.76", "Se -4.87 -0.95 1.58", "W -3.34 -0.05 -0.21", "Se -1.42 -0.90 -1.38"], "landing_from_above": ["K -1.64 -0.96 3.00", "W 3.29 -0.02 0.02", "Se 4.91 -0.91 1.69", "Se 4.90 -0.98 -1.66", "Se -3.00 1.70 1.47", "Se -3.24 1.87 -1.77", "Se 1.19 -0.69 1.05", "W -1.53 2.96 -0.19", "Se 0.06 1.58 -1.30", "Se -1.59 4.72 1.61", "W 1.65 2.92 -0.10", "Se 3.19 1.93 1.64", "Se 3.28 1.82 -1.70", "Se 1.61 4.76 1.63", "W -1.79 -2.82 -0.19", "Se -0.11 -3.65 1.56", "Se 0.08 -3.70 -1.69", "W 1.74 -2.80 0.03", "Se 3.26 -3.79 1.70", "Se 3.32 -3.75 -1.67", "Se -3.33 -3.75 1.58", "Se -3.34 -3.88 -1.80", "Se -4.87 -1.00 1.57", "W -3.32 -0.19 -0.25", "Se -1.58 -0.97 -1.74"], "landing_from_below": ["K 1.53 -0.93 -3.14", "W 3.27 -0.06 0.05", "Se 4.92 -0.92 1.69", "Se 4.91 -1.00 -1.65", "Se -3.02 1.70 1.47", "Se -3.26 1.88 -1.78", "Se 1.20 -0.71 1.15", "W -1.57 2.95 -0.19", "Se 0.05 1.61 -1.33", "Se -1.60 4.71 1.60", "W 1.64 2.93 -0.10", "Se 3.18 1.92 1.64", "Se 3.26 1.79 -1.68", "Se 1.60 4.76 1.63", "W -1.80 -2.82 -0.19", "Se -0.12 -3.65 1.56", "Se 0.09 -3.68 -1.67", "W 1.76 -2.77 0.06", "Se 3.28 -3.81 1.71", "Se 3.33 -3.75 -1.66", "Se -3.32 -3.74 1.59", "Se -3.34 -3.87 -1.81", "Se -4.86 -0.99 1.56", "W -3.34 -0.16 -0.25", "Se -1.58 -0.96 -1.72"], "top_of_the_path": ["K 0.28 -0.16 -0.56", "W 3.41 -0.21 0.31", "Se 5.10 -0.99 1.91", "Se 4.91 -1.06 -1.50", "Se -2.83 1.63 1.25", "Se -3.25 1.87 -1.90", "Se 1.72 -0.99 1.89", "W -1.49 3.09 -0.41", "Se 0.03 2.24 -2.09", "Se -1.55 4.70 1.49", "W 1.52 3.09 -0.29", "Se 3.01 1.97 1.58", "Se 3.17 1.63 -1.57", "Se 1.53 4.78 1.54", "W -1.92 -2.86 -0.29", "Se -0.21 -3.59 1.58", "Se 0.18 -3.56 -1.57", "W 1.89 -2.85 0.31", "Se 3.41 -3.93 1.91", "Se 3.37 -3.73 -1.50", "Se -3.38 -3.72 1.54", "Se -3.44 -3.96 -1.88", "Se -4.85 -1.01 1.49", "W -3.42 -0.25 -0.41", "Se -1.93 -1.15 -2.09"]}, "run_times": ["relaxation with r²SCAN+rVV10 in our DFT code (3 atoms): 8 s on 8 vCPUs (AMD EPYC).", "starting structures, relaxed by the learned potential PET-MAD-S 1.6 (77 atoms): 71 s on 4 vCPUs (AMD EPYC).", "r²SCAN+rVV10 relaxations in our DFT code, with searches for lower electronic states, 31 runs (77 to 78 atoms): 154 to 700 s each on 16 vCPUs (AMD EPYC, Intel Xeon).", "a search for resting places and paths, by the learned potential PET-MAD-S 1.6 (78 atoms): 943 s on 8 vCPUs (AMD EPYC).", "r²SCAN+rVV10 climbing elastic band in our DFT code, with a search for lower electronic states at its top (78 atoms): 2,720 s on 16 vCPUs (AMD EPYC).", "single points in our DFT code, with searches for lower electronic states, by r²SCAN+rVV10, rev-vdW-DF2, RPBE, 5 runs (1 to 78 atoms): 61 to 3,322 s each on 16 vCPUs (AMD EPYC, Intel Xeon).", "HSE06+rVV10 single point in our DFT code, started from r²SCAN+rVV10's, with searches for lower electronic states, 3 runs (78 atoms): 52 to 144 s each on one H100.", "single points in our DFT code, with searches for lower electronic states, by r²SCAN+rVV10 (77 atoms): 2,845 s on 16 vCPUs (Intel Xeon).", "HSE06+rVV10 single point in our DFT code, started from r²SCAN+rVV10's, with searches for lower electronic states, 2 runs (1 to 77 atoms): 13 to 62 s each on one H200.", "r²SCAN+rVV10 relaxation of the solid metal in our DFT code (1 atoms): 17 s on 8 vCPUs (AMD EPYC)."]}